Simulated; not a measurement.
{"material": "amorphous SiO₂/largely crystalline HfO₂ with an oxide layer of 50% Ca and 50% U", "family": "dipole layers between amorphous silica and largely crystalline hafnia", "design": {"dopant": "U", "codopant": "Ca", "share": 50}, "added_cations_1e14_per_cm2": {"Ca": 3.63, "U": 3.63}, "method": "Learned potentials made this structure. NEP89 quenched the two films, and PET-MAD relaxed them, and then, with every mass set to 25 u, melted the middle of the stack at 5000 K, held it at 3200 K for 4.5 ps, cooled it to 1400 K in 9 ps and then to 100 K, and relaxed it. r²SCAN at 500 eV (PAW, Γ point, dipole correction) then relaxed it for up to 12 steps, towards 0.12 eV/Å. Atoms tagged 0 stayed where the potentials put them, and those tagged 2 moved as one body. The undoped stacks' and crystalline oxides' values were calculated beforehand in the DFT code, with the same PAW files. A threshold shift is the vacuum step of a blank, which is the same stack with a layer of HfO₂, less this stack's.", "check_against_measurements": "This method missed its check: for six elements, differences between mean shifts were 0.32 V off, where 0.25 was allowed and predicting no change gives 0.44. That supports a large change's direction, and not its size. The other quantities are unchecked. No measured shift was compared for Ca. No measured shift was compared for U.", "limits": "There is no silicon channel, gate metal or fixed charge, and the layer was put at the interface by hand. The potentials have no explicit long-range electrostatics. PET-MAD's energies favour large dipoles more than r²SCAN's do, so it probably exaggerates differences between layers. The slab's free faces can set its gap. The melt's height is fixed by an assumed volume for each oxide, which the added thickness mostly repeats.", "note": "This is one small glass. Its step scatters from glass to glass by 0.6 to 1.2 V, depending on the layer, so only the mean of many is a prediction. A state's shares are as the DFT code divides it among the atoms, and another division would give other shares.", "zero_of_the_shifts": "The blank only adds HfO₂ to HfO₂, which should shift nothing, yet its vacuum step lies 0.26 ± 0.05 V from that of the stack with no layer, for an unknown cause. So the zero of these shifts is unsure by about that much, and those from the blank were mostly more negative than the measured ones.", "threshold_shift_of_all_cells_V": {"mean": -0.321, "standard_error": 0.074, "cells": 124, "mean_from_the_stack_with_no_layer": -0.041}, "r2SCAN": {"vacuum_step_hafnia_less_silica_eV": -1.938, "slab_gap_eV": 1.372, "highest_filled_state_shares": {"Si": 0.04, "O": 0.94, "Hf": 0.0, "Ca": 0.01, "U": 0.01}, "lowest_empty_state_shares": {"Si": 0.0, "O": 0.1, "Hf": 0.0, "Ca": 0.0, "U": 0.9}, "threshold_shift_V": 0.337, "largest_force_left_eV_per_angstrom": 0.821, "dopants": {"Ca": {"effective_coordination_number": 4.75, "oxygen_bond_angstrom": 2.311, "share_of_its_oxygens_on_Si": 0.35, "share_of_its_oxygens_on_Hf": 0.55}, "U": {"effective_coordination_number": 4.14, "oxygen_bond_angstrom": 1.975, "share_of_its_oxygens_on_Si": 0.19, "share_of_its_oxygens_on_Hf": 0.38}}, "Si_O_Si_bridges": 44, "oxygens_on_one_Si": 8, "O_O_bonds": 0}, "structure_from_the_learned_potentials": {"cell_angstrom": [10.5, 10.5, 29.0], "elements": "Si Si Si Si O Si O O O O O O O O Si O Si O O O O Si Si O Si O Si Si O Si O Si O O Si O O Si Si O Si O O O Si O Si O O O O O O O O Si O O O Si O O O O O O Si O O O Si O O O O Hf Hf Hf O O Hf O Hf O Hf O O Hf O O Hf Hf O O Hf Hf O O Hf Hf O O O O Hf O O Hf O Hf O O Hf O O O O O O O Hf O O O O Hf Hf O O O O O Hf Hf O O O O O O O O Hf Hf Ca O Ca O O Ca O O O O O U U Ca O O U O U O O O O O", "tags": "101101010100101010011001100100000010100100011100110111110010110101011110122222222111122111122121111111221112212121212212111211212211122212122222111111111111111111111111", "positions_angstrom": [[5.444, 9.957, 11.508], [0.029, 0.477, 6.07], [5.115, 2.45, 11.98], [1.392, 1.037, 9.77], [0.359, 4.674, 5.431], [9.239, 2.456, 10.767], [9.82, 3.483, 7.453], [8.671, 1.128, 11.522], [0.684, 6.24, 7.641], [6.986, 9.532, 11.653], [0.181, 1.954, 5.419], [3.672, 9.9, 7.722], [10.154, 7.419, 10.076], [10.15, 7.222, 5.442], [4.52, 3.902, 9.377], [7.643, 7.976, 5.52], [10.345, 6.146, 9.041], [6.54, 6.491, 7.318], [8.519, 3.264, 5.15], [3.871, 2.973, 12.806], [0.203, 6.908, 12.855], [5.299, 6.483, 8.33], [2.772, 0.63, 7.121], [9.487, 9.082, 11.914], [8.413, 10.061, 11.184], [7.267, 3.893, 7.372], [9.726, 9.904, 8.591], [3.125, 8.05, 11.52], [4.418, 3.445, 7.821], [9.18, 8.419, 5.946], [9.658, 9.838, 5.271], [4.358, 3.107, 6.251], [4.987, 6.878, 5.239], [2.139, 1.494, 8.349], [2.049, 5.03, 10.93], [1.559, 10.446, 6.279], [5.31, 0.86, 12.317], [0.732, 6.16, 6.011], [6.57, 6.749, 5.73], [5.155, 7.963, 8.94], [3.713, 6.039, 5.902], [9.44, 8.628, 7.566], [3.912, 6.239, 7.506], [5.44, 5.284, 9.419], [4.152, 9.23, 9.12], [2.218, 8.413, 12.841], [8.556, 4.02, 8.327], [9.779, 0.637, 7.515], [8.392, 6.59, 11.884], [1.605, 4.288, 12.234], [2.232, 6.563, 5.509], [0.214, 2.146, 10.204], [2.902, 8.717, 10.043], [4.588, 8.645, 11.974], [8.304, 3.044, 9.582], [9.728, 7.492, 11.666], [7.074, 5.351, 5.079], [8.817, 5.601, 8.65], [9.142, 3.632, 11.894], [9.993, 3.36, 5.842], [0.716, 5.186, 9.982], [2.326, 0.939, 11.028], [3.708, 4.437, 5.554], [0.588, 10.119, 9.429], [3.584, 1.677, 6.162], [3.062, 4.232, 9.934], [7.146, 3.866, 5.748], [2.865, 6.459, 11.277], [5.04, 10.286, 9.967], [8.463, 9.945, 9.572], [1.526, 7.253, 13.768], [5.812, 2.971, 5.517], [0.66, 8.073, 19.576], [0.761, 6.691, 23.868], [7.764, 6.69, 23.861], [4.264, 0.072, 22.39], [6.013, 2.736, 23.491], [7.763, 0.074, 22.392], [6.013, 4.207, 22.098], [9.516, 6.735, 21.905], [9.512, 2.736, 23.497], [6.186, 9.341, 14.348], [4.248, 9.72, 18.47], [7.726, 0.332, 20.265], [2.763, 6.722, 16.329], [6.014, 6.734, 21.905], [9.514, 4.207, 22.107], [4.359, 4.349, 18.391], [4.244, 8.179, 19.939], [4.192, 5.65, 20.02], [7.623, 9.793, 18.497], [7.764, 5.321, 22.388], [7.759, 3.884, 23.918], [3.987, 5.13, 16.525], [0.764, 5.323, 22.393], [7.759, 4.331, 18.578], [2.69, 0.521, 18.264], [7.952, 8.102, 19.591], [0.755, 4.289, 18.524], [2.53, 1.796, 19.797], [9.386, 0.218, 18.237], [6.455, 5.802, 13.978], [2.51, 1.487, 21.908], [2.512, 9.46, 22.107], [9.586, 1.599, 19.787], [0.765, 0.382, 20.249], [4.956, 2.351, 15.364], [0.761, 0.074, 22.394], [6.015, 1.484, 21.908], [6.01, 7.04, 19.696], [2.51, 6.738, 21.91], [6.026, 3.187, 18.181], [4.263, 5.322, 22.389], [0.736, 2.864, 20.004], [4.265, 6.688, 23.863], [6.402, 3.3, 12.636], [9.512, 9.458, 22.102], [4.264, 3.881, 23.916], [4.302, 0.358, 20.266], [6.014, 9.456, 22.101], [5.992, 1.858, 19.862], [9.5, 5.701, 18.273], [7.756, 5.612, 20.272], [0.763, 1.441, 23.868], [1.04, 7.638, 15.329], [9.575, 6.894, 19.87], [2.513, 2.736, 23.494], [0.468, 4.324, 16.42], [7.762, 9.132, 23.918], [0.76, 9.134, 23.919], [2.047, 5.917, 18.099], [6.152, 5.704, 18.247], [2.47, 7.09, 19.709], [2.512, 7.986, 23.495], [4.264, 9.131, 23.917], [0.763, 3.884, 23.921], [9.16, 4.693, 14.288], [7.763, 1.441, 23.867], [8.084, 7.585, 15.974], [4.262, 1.439, 23.862], [2.513, 4.208, 22.104], [9.513, 1.487, 21.911], [6.014, 7.984, 23.491], [9.512, 7.985, 23.491], [0.918, 9.751, 18.125], [8.107, 4.234, 16.51], [4.332, 4.536, 14.301], [9.552, 2.984, 18.167], [4.373, 7.698, 15.552], [1.771, 2.22, 12.716], [5.182, 2.806, 10.382], [4.29, 2.919, 20.036], [0.78, 5.568, 20.273], [2.579, 6.112, 14.289], [5.966, 8.409, 18.052], [6.043, 0.897, 15.753], [7.763, 4.838, 12.843], [9.783, 6.197, 15.899], [2.82, 8.269, 17.829], [4.618, 10.183, 16.393], [9.455, 3.017, 15.786], [5.992, 0.546, 18.331], [6.273, 7.944, 15.634], [7.742, 1.898, 15.173], [7.371, 10.042, 16.445], [0.183, 1.965, 14.888], [7.806, 2.864, 20.004], [2.549, 3.33, 18.302]]}, "structure_after_r2SCAN": {"cell_angstrom": [10.5, 10.5, 29.0], "elements": "Si Si Si Si O Si O O O O O O O O Si O Si O O O O Si Si O Si O Si Si O Si O Si O O Si O O Si Si O Si O O O Si O Si O O O O O O O O Si O O O Si O O O O O O Si O O O Si O O O O Hf Hf Hf O O Hf O Hf O Hf O O Hf O O Hf Hf O O Hf Hf O O Hf Hf O O O O Hf O O Hf O Hf O O Hf O O O O O O O Hf O O O O Hf Hf O O O O O Hf Hf O O O O O O O O Hf Hf Ca O Ca O O Ca O O O O O U U Ca O O U O U O O O O O", "tags": "101101010100101010011001100100000010100100011100110111110010110101011110122222222111122111122121111111221112212121212212111211212211122212122222111111111111111111111111", "positions_angstrom": [[5.439, 10.015, 11.476], [0.029, 0.477, 6.07], [4.991, 2.476, 11.889], [1.406, 1.025, 9.765], [0.359, 4.674, 5.431], [9.213, 2.426, 10.767], [9.82, 3.483, 7.453], [8.596, 1.113, 11.499], [0.684, 6.24, 7.641], [6.939, 9.49, 11.592], [0.181, 1.954, 5.419], [3.672, 9.9, 7.722], [10.115, 7.444, 10.056], [10.15, 7.222, 5.442], [4.467, 3.945, 9.345], [7.643, 7.976, 5.52], [10.334, 6.157, 9.04], [6.54, 6.491, 7.318], [8.519, 3.264, 5.15], [3.764, 2.837, 12.803], [0.174, 7.138, 12.891], [5.299, 6.483, 8.33], [2.772, 0.63, 7.121], [9.406, 9.088, 11.885], [8.352, 10.052, 11.134], [7.267, 3.893, 7.372], [9.726, 9.904, 8.591], [3.061, 8.253, 11.407], [4.418, 3.445, 7.821], [9.18, 8.419, 5.946], [9.658, 9.838, 5.271], [4.358, 3.107, 6.251], [4.987, 6.878, 5.239], [2.139, 1.494, 8.349], [2.073, 5.196, 10.94], [1.559, 10.446, 6.279], [5.418, 0.935, 12.284], [0.732, 6.16, 6.011], [6.57, 6.749, 5.73], [5.178, 7.967, 8.95], [3.713, 6.039, 5.902], [9.44, 8.628, 7.566], [3.912, 6.239, 7.506], [5.438, 5.28, 9.415], [4.215, 9.263, 9.08], [2.059, 8.805, 12.562], [8.556, 4.02, 8.327], [9.779, 0.637, 7.515], [8.42, 6.494, 11.888], [1.851, 4.52, 12.349], [2.232, 6.563, 5.509], [0.223, 2.129, 10.276], [2.898, 8.836, 9.922], [4.513, 8.768, 11.964], [8.307, 3.045, 9.589], [9.652, 7.501, 11.632], [7.074, 5.351, 5.079], [8.817, 5.601, 8.65], [9.159, 3.553, 11.938], [9.993, 3.36, 5.842], [0.683, 5.232, 10.068], [2.365, 0.959, 11.002], [3.708, 4.437, 5.554], [0.565, 10.129, 9.456], [3.584, 1.677, 6.162], [3.038, 4.379, 9.921], [7.146, 3.866, 5.748], [2.808, 6.66, 11.223], [5.079, 10.336, 9.928], [8.43, 9.964, 9.528], [1.493, 7.732, 13.612], [5.812, 2.971, 5.517], [0.884, 8.861, 19.156], [0.975, 7.5, 23.479], [7.978, 7.5, 23.472], [4.478, 0.881, 22.001], [6.227, 3.545, 23.102], [7.977, 0.883, 22.003], [6.227, 5.016, 21.709], [9.729, 7.544, 21.516], [9.726, 3.545, 23.108], [6.556, 9.502, 14.271], [4.445, 10.508, 18.053], [7.937, 1.127, 19.853], [2.954, 7.369, 16.029], [6.228, 7.544, 21.516], [9.728, 5.016, 21.718], [4.457, 5.117, 18.049], [4.466, 8.99, 19.567], [4.496, 6.456, 19.654], [7.858, 10.621, 18.078], [7.978, 6.131, 21.999], [7.973, 4.693, 23.529], [4.137, 5.737, 16.132], [0.978, 6.133, 22.004], [7.973, 5.127, 18.232], [2.866, 1.251, 17.859], [8.198, 8.93, 19.18], [0.972, 5.06, 18.236], [2.724, 2.526, 19.407], [9.621, 1.071, 17.813], [6.697, 5.884, 14.012], [2.724, 2.296, 21.519], [2.726, 10.269, 21.718], [9.805, 2.37, 19.437], [0.976, 1.156, 19.858], [5.148, 2.935, 15.17], [0.975, 0.883, 22.005], [6.229, 2.293, 21.519], [6.23, 7.852, 19.318], [2.723, 7.547, 21.521], [6.215, 4.103, 17.904], [4.477, 6.132, 22.0], [0.953, 3.647, 19.693], [4.479, 7.498, 23.474], [6.205, 3.512, 12.389], [9.726, 10.267, 21.713], [4.478, 4.69, 23.527], [4.53, 1.152, 19.846], [6.228, 10.265, 21.712], [6.182, 2.664, 19.456], [9.758, 6.46, 17.926], [7.918, 6.443, 19.862], [0.977, 2.25, 23.479], [1.138, 8.246, 15.152], [9.795, 7.712, 19.477], [2.727, 3.545, 23.105], [0.711, 4.958, 16.132], [7.976, 9.942, 23.529], [0.974, 9.943, 23.53], [2.437, 6.578, 17.863], [6.388, 6.664, 17.696], [2.7, 7.91, 19.363], [2.726, 8.795, 23.106], [4.478, 9.94, 23.528], [0.977, 4.693, 23.532], [9.533, 5.016, 14.024], [7.977, 2.25, 23.478], [8.273, 8.206, 16.003], [4.476, 2.248, 23.474], [2.727, 5.018, 21.716], [9.726, 2.296, 21.522], [6.228, 8.794, 23.102], [9.726, 8.794, 23.102], [1.111, 10.478, 17.613], [8.366, 4.938, 16.212], [3.836, 4.718, 13.985], [9.757, 3.788, 17.905], [4.563, 8.281, 15.343], [1.63, 2.333, 12.547], [5.005, 2.741, 10.29], [4.458, 3.693, 19.662], [0.99, 6.387, 19.913], [2.63, 6.675, 14.082], [6.194, 9.256, 17.713], [6.252, 1.49, 15.266], [7.804, 4.735, 12.962], [9.872, 6.766, 15.508], [3.021, 9.003, 17.479], [4.834, 10.837, 15.982], [9.699, 3.572, 15.633], [6.224, 1.389, 17.861], [6.446, 8.211, 15.622], [7.893, 2.865, 14.64], [7.73, 10.941, 16.006], [0.401, 2.374, 14.859], [8.008, 3.662, 19.65], [2.719, 4.023, 17.932]]}, "run_times": ["melt and quench of 2 cells with the learned potential PET-MAD, 64 runs (168 atoms): 3,967 to 7,503 s each on 4 vCPUs (AMD EPYC).", "r²SCAN relaxation, 128 runs (168 atoms): 435 to 2,648 s each on 16 vCPUs (AMD EPYC, Intel Xeon).", "HSE06 single point, 4 runs (168 atoms): 721 to 2,052 s each on 16 vCPUs (AMD EPYC, Intel Xeon)."]}